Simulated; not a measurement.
{"formula": "LuPtIn", "space_group": "P-62m", "property": "relaxed structure and formation energy", "method": {"name": "r²SCAN", "program": "our DFT code", "known_error": "On alloys and other crystals with few anions or none in our tests, it missed measured formation enthalpies by 0.05 eV per atom and volumes by 1.5% on average. Its competing phases and elements may have used one too. Put on one zero, their energies agreed within 0.13 meV per atom in nine of ten, but about one magnetic run in fifty ended in another state."}, "notes": ["A learned potential took the relaxation's first steps, and DFT finished it. No distortion of lower symmetry was looked for, except any that an order of spins or orbitals brings, so the crystal may be unstable against one.", "The values with spin–orbit coupling rest on a further run, with no atom moved. All the others leave it out. In our tests on six compounds, our DFT code and VASP differed by 0.01 eV per atom on average in the coupling's effect on the formation energy.", "The hull is built from a list of measured and predicted phases of these elements, in the same method. Most of those were relaxed by a learned potential and then loosely by DFT, which in a few left the potential's cell as it was.", "In our tests the cohesive energies of 22 transition metals missed by 0.4 eV per atom on average, and a compound carries its elements' errors in proportion.", "The states at the Fermi level are averaged over about 0.1 eV.", "A label such as Pt1 counts that element's sites, in the structure's order.", "The formation energy is relative to hcp Lu (ferromagnetic in r²SCAN, unlike the real metal; the moments lower it by about 25 meV per atom), fcc Pt and tetragonal In."], "structure": {"cell": {"a": 7.573, "c": 3.762}, "sites": [["Lu", "3f", 0.404, 0, 0], ["Pt", "1a", 0, 0, 0], ["Pt", "2d", "1/3", "2/3", 0.5], ["In", "3g", 0.7365, 0, 0.5]], "relaxed_in": "r²SCAN", "before_relaxation": {"source": "a calculated one from the Materials Project", "space_group": "P-62m", "cell": {"a": 7.557, "c": 3.768}, "sites": [["Lu", "3f", 0.4046, 0, 0], ["Pt", "1a", 0, 0, 0], ["Pt", "2d", "1/3", "2/3", 0.5], ["In", "3g", 0.7366, 0, 0.5]]}}, "values": {"formation_energy_eV_per_atom": -1.086, "energy_above_hull_meV_per_atom": 0, "cohesive_energy_eV_per_atom": 5.22, "band_gap_eV": 0.0, "states_at_fermi_level_per_eV_per_atom": 0.67, "unenhanced_sommerfeld_coefficient_mJ_per_K2_per_mol_of_atoms": 1.59, "density_g_per_cm3": 12.93, "volume_Å3_per_atom": 20.76, "magnetic_order": "none", "formation_energy_with_spin_orbit_eV_per_atom": -1.076, "band_gap_with_spin_orbit_eV": 0.0, "states_at_fermi_level_with_spin_orbit_per_eV_per_atom": 0.62, "dimensions_of_bonding": 3, "is_polar": false, "nearest_neighbours_Å": {"Pt–In": 2.74, "Lu–Pt": 2.97}, "neighbours": {"Lu": "5 Pt (4 at 2.97 and 1 at 3.06 Å) and 6 In (2 at 3.14 and 4 at 3.28 Å)", "Pt1": "6 In at 2.74 Å and 3 Lu at 3.06 Å", "Pt2": "3 In at 2.83 Å and 6 Lu at 2.97 Å", "In": "4 Pt (2 at 2.74 and 2 at 2.83 Å) and 6 Lu (2 at 3.14 and 4 at 3.28 Å)"}, "shortest_distances_of_other_pairs_Å": {"In–In": 3.46, "Lu–Lu": 3.76, "Pt–Pt": 3.76}, "lowest_mixture_of_other_formulas": [{"formula": "Lu2Pt2In", "space_group": "P4/mbm", "share_of_atoms": 0.556, "formation_energy_eV_per_atom": -1.179, "structure_is_by_analogy": true}, {"formula": "Lu3Pt2In4", "space_group": "P-6", "share_of_atoms": 0.333, "formation_energy_eV_per_atom": -0.914, "structure_is_by_analogy": true}, {"formula": "PtIn2", "space_group": "Fm-3m", "share_of_atoms": 0.111, "formation_energy_eV_per_atom": -0.608, "structure_is_from": "the Materials Project"}], "energy_above_that_mixture_meV_per_atom": -59}, "notes_on_the_results": {"notes": ["Another structure of this formula, one built by analogy with a form of LuPtAl, in space group Pnma, lies 28 meV per atom above the crystal.", "The relaxed crystal is itself among the listed phases, one from the Materials Project, and the Materials Project or the COD lists a sample in its space group.", "No lower state came from starting with parallel or opposed spins."]}, "run_times": {"relaxation_and_ground_state": ["Our DFT code, r²SCAN single point, 14 runs: from 14 s (9 atoms, 225 k-points, spin-polarised, light settings) to 6.1 min (18 atoms, 162 k-points, spin-polarised, light settings) on 4 vCPUs, summing to 16 min.", "Our DFT code, r²SCAN relaxation, 2 runs (9 atoms): 41 s (637 k-points, 5 steps) and 42 s (250 k-points, 6 steps) on 4 vCPUs.", "Our DFT code, r²SCAN single point with band energies (9 atoms, 297 k-points, bands at 132 k-points): 40 s on 4 vCPUs (Intel Xeon 6975P-C).", "Our DFT code, r²SCAN single point with density of states (9 atoms, 128 k-points, 1,024-point k-mesh for the density of states): 30 s on 4 vCPUs (AMD EPYC).", "Our DFT code, r²SCAN+SOC single point with density of states (9 atoms, 128 k-points, 1,024-point k-mesh for the density of states): 30 s on 16 vCPUs (AMD EPYC).", "Together these used 81 vCPU-minutes."]}}